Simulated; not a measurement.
{"material": "NbN on CdSe(0001)", "family": "semiconductors under one contact", "design": {"semiconductor": "CdSe", "face": "(0001)", "contact": "NbN"}, "name": "NbN on CdSe(0001)", "semiconductor": "CdSe", "semiconductor_face": "(0001)", "contact": "NbN", "contact_structure": "rock salt", "contact_space_group": "Fm-3m", "spin": "none, so any magnetic order is left out", "terminating_element": null, "segregated_element": null, "method": "Periodic cells of alternating semiconductor and contact, each with two interfaces and its own orientation of the contact, which takes the strain. The learned potential PET-MAD chose each cell's endings and arrangement. Our DFT code then relaxed all but the semiconductor's middle in r²SCAN (PAW, 480 eV). A barrier joins r²SCAN's Fermi level to the bulk's HSE06 band edges through the electrostatic potential in that middle, with spin–orbit coupling in the valence edge. It is the named face's, and the interface energy is the mean of that face's and the opposite one's. The interface energy is against the bulk semiconductor and a bulk supercell of the strained contact that is free to distort, at the chemical potentials given, which are in the middle of any range that is left free, and against the pure element for any added atoms. That supercell has the area in which the cell was searched, and is at least 8 Å thick. The interface energy with no reservoir has each cell at the potentials that favour it least, of those that the two crystals allow. A relaxation has settled once its forces are under 0.12 eV/Å and the next step promises under 0.03 eV, or once they are under 0.35 eV/Å and two steps have gained under 0.03 eV.", "check_against_measurements": {"summary": "The calculated electron barriers were compared with 84 published values, for cleanly laid metals and a few silicides on 16 semiconductors, and their difference between two semiconductors under one contact was 0.42 eV off (root mean square), or 0.38 eV without two partly finished cases. Diamond, SiC, GaN and ZnO were then set aside, as their barriers had been 0.6 to 1.2 eV off in separate checks of changing the contact, and on the other eleven it was 0.30 eV off, against 0.58 eV for predicting none, with barriers that were 0.16 eV too low on average, and nearly 0.4 eV on ZnS, ZnTe and CdTe. The difference between two contacts on one III–V crystal was worse than predicting none, and so was that between two nitrides or other such compounds on Si or Ge. On Ge, counting a later comparison, six of the seven contacts that were calculated under 0.35 eV measure 0.49 to 0.60. The ordered alloys, InAs, GaSb, AlSb, AlP, BP, BAs, BeTe, CdSe, the polar faces of CdS, compound contacts on any of these but Si and Ge, hole barriers, interface energies and the effect of changing the face are unchecked.", "properties": {"electron barrier": {"bar": "missed, with an error in a change of 0.42 eV, against a bar of 0.40 and 1.50 for predicting no change, once two partly finished cases are counted", "least_change_taken_as_resolved": "0.45 eV"}}, "failed": {"a barrier's change between two contacts on one III–V crystal": "an error in a change of 0.22 eV, against a bar of 0.40 and 0.17 for predicting no change", "a barrier's change between two nitrides or other such compounds on Si or Ge": "an error in a change of 0.36 eV, against a bar of 0.40 and 0.26 for predicting no change"}}, "notes": ["on this polar face the barrier is rough, as the potential's slope in the semiconductor's middle is followed in a straight line to the face", "every interface is clean and at 0 K; the search lets the outer 3 to 4 Å of each crystal mix, which for a reactive metal can take up most or all of the contact, as that may be only 11 Å thick", "the search is short and can miss the lowest arrangement, and the barriers have no image lowering or band bending", "the k-mesh is shifted to leave out the zone's centre, so states at a band's very edge aren't sampled; a negative barrier means that the Fermi level lies in the band, and its size is rough", "VASP supplied the band edges' small steps from the k-mesh to the true extrema, and the spin–orbit shift", "the search could add or remove outer atoms, so the element that meets the contact needn't be the one that usually ends this face"], "caution": "Some of these results are doubtful; see the notes after them.", "electron_barrier_eV": -0.06, "hole_barrier_eV": 1.48, "hse06_band_gap_eV": 1.41, "interface_energy_J_per_m2": 0.73, "interface_energy_with_no_reservoir_J_per_m2": 1.32, "values_are": "means over the cells", "cells_without_a_result": 0, "barrier_standard_error_eV": 0.12, "barrier_standard_error_is": "from these cells' scatter", "chemical_potentials_against_the_elements_eV": {"Cd": -0.76, "Se": -0.76, "Nb": -1.11, "N": -1.11}, "cells": [{"contact_face": "(111)", "contact_strains_percent": [2.2, 2.2], "area_angstrom2": 114.5, "formula": "Cd48N65Nb67Se57", "electron_barrier_eV": -0.29, "hole_barrier_eV": 1.71, "interface_energy_J_per_m2": 0.72, "rough_electron_barrier_at_the_opposite_face_eV": -0.12, "depth_of_the_deepest_atom_whose_bonding_differs_from_the_bulks_angstrom": 4.1, "k_mesh": [4, 4, 1], "largest_force_eV_per_angstrom": 0.101, "relaxation_settled": true, "thickest_mixed_layer_angstrom": 0.0, "contact_atoms": 132, "contact_atoms_over_3.6_angstrom_from_the_semiconductors": 97, "structure_from_the_learned_potential": {"lattice_angstrom": [[-2.173, 11.292, 0.0], [-8.692, -7.528, 0.0], [2.314, -3.754, 40.83]], "species": ["Nb", "Nb", "Nb", "Nb", "Nb", "Nb", "Nb", "Nb", "Nb", "Nb", "Nb", "Nb", "Nb", "N", "N", "N", "N", "N", "N", "N", "N", "N", "N", "N", "N", "N", "Nb", "Nb", "Nb", "Nb", "Nb", "Nb", "Nb", "Se", "Se", "Se", "Se", "Se", "Se", "Se", "Se", "Cd", "Cd", "Cd", "Cd", "Cd", "Cd", "Se", "Se", "Se", "Se", "Se", "Se", "Se", "Cd", "Cd", "Cd", "Cd", "Cd", "Cd", "Cd", "Se", "Se", "Se", "Se", "Se", "Se", "Se", "Cd", "Cd", "Cd", "Cd", "Cd", "Cd", "Cd", "Se", "Se", "Se", "Se", "Se", "Se", "Se", "Cd", "Cd", "Cd", "Cd", "Cd", "Cd", "Cd", "Se", "Se", "Se", "Se", "Se", "Se", "Se", "Cd", "Cd", "Cd", "Cd", "Cd", "Cd", "Cd", "Se", "Se", "Se", "Se", "Se", "Se", "Se", "Cd", "Cd", "Cd", "Cd", "Cd", "Cd", "Cd", "Se", "Se", "Se", "Se", "Se", "Se", "Se", "Cd", "Cd", "Cd", "Cd", "Cd", "Cd", "Cd", "Se", "Se", "Se", "Se", "Se", "Se", "Se", "Nb", "Nb", "Nb", "Nb", "Nb", "Nb", "Nb", "Nb", "N", "N", "N", "N", "N", "N", "N", "N", "N", "N", "N", "N", "N", "Nb", "Nb", "Nb", "Nb", "Nb", "Nb", "Nb", "Nb", "Nb", "Nb", "Nb", "Nb", "Nb", "N", "N", "N", "N", "N", "N", "N", "N", "N", "N", "N", "N", "N", "Nb", "Nb", "Nb", "Nb", "Nb", "Nb", "Nb", "Nb", "Nb", "Nb", "Nb", "Nb", "Nb", "N", "N", "N", "N", "N", "N", "N", "N", "N", "N", "N", "N", "N", "Nb", "Nb", "Nb", "Nb", "Nb", "Nb", "Nb", "Nb", "Nb", "Nb", "Nb", "Nb", "Nb", "N", "N", "N", "N", "N", "N", "N", "N", "N", "N", "N", "N", "N"], "cartesian_positions_angstrom": [[-7.17, 2.276, -17.348], [-3.484, 7.593, -17.392], [-4.028, 2.209, -17.301], [-0.712, 1.684, -17.264], [-7.833, -3.274, -17.233], [-5.849, -0.432, -17.324], [-8.603, 5.332, -17.267], [-2.287, 4.61, -17.288], [-10.52, 2.622, -17.238], [-4.488, -3.449, -17.216], [-2.798, -0.786, -17.209], [-5.346, 4.82, -17.139], [-9.034, -0.235, -17.055], [-8.908, 1.56, -16.142], [-1.999, 6.499, -16.177], [-7.52, -1.331, -16.135], [-5.132, 6.79, -16.16], [-3.406, 9.42, -16.14], [-2.523, 1.044, -16.124], [-8.07, -6.93, -15.994], [-5.656, 1.272, -16.138], [-7.049, 4.12, -16.07], [-9.44, -3.953, -16.074], [-4.429, -1.589, -15.95], [-6.225, -4.166, -15.981], [-3.835, 3.922, -15.75], [-4.903, 8.661, -15.118], [-8.641, 3.316, -15.1], [-6.129, -2.28, -15.11], [-3.592, 5.909, -15.091], [-2.315, 2.659, -15.013], [-7.883, -5.101, -15.024], [-5.609, 2.867, -15.008], [-7.418, 1.885, -13.262], [-5.563, 6.175, -13.217], [-8.774, 4.962, -13.068], [-4.038, 2.292, -12.947], [-0.687, 2.736, -12.932], [-2.029, 6.522, -12.904], [-2.076, -1.29, -12.899], [-6.211, -2.011, -12.612], [-8.27, -0.438, -12.05], [-4.315, -0.233, -11.911], [-0.131, 0.266, -11.885], [-6.442, 4.008, -11.836], [-2.497, 4.28, -11.66], [-4.101, 7.673, -11.586], [-8.618, -0.02, -9.435], [-0.004, 0.002, -9.308], [-4.401, -0.005, -9.303], [-2.188, 3.774, -9.176], [-6.513, 3.813, -9.277], [-6.544, -3.796, -9.546], [-4.346, 7.532, -9.059], [-8.539, -4.976, -8.403], [-2.069, 6.32, -8.385], [-6.539, -1.442, -8.41], [-8.681, 2.467, -8.436], [-2.203, -1.185, -8.394], [-4.381, 2.49, -8.392], [-6.7, 6.366, -8.388], [-8.692, -5.018, -5.757], [-2.173, 6.273, -5.757], [-6.519, -1.255, -5.757], [-8.692, 2.509, -5.757], [-2.173, -1.255, -5.757], [-4.346, 2.509, -5.757], [-6.519, 6.273, -5.757], [-6.519, -3.764, -4.877], [-8.692, 0.0, -4.877], [-4.346, 0.0, -4.877], [-6.519, 3.764, -4.877], [0.0, 0.0, -4.877], [-2.173, 3.764, -4.877], [-4.346, 7.528, -4.877], [-6.519, -3.764, -2.212], [-8.692, 0.0, -2.212], [-4.346, 0.0, -2.212], [-6.519, 3.764, -2.212], [0.0, 0.0, -2.212], [-2.173, 3.764, -2.212], [-4.346, 7.528, -2.212], [-8.692, -5.018, -1.332], [-2.173, 6.273, -1.332], [-6.519, -1.255, -1.332], [-8.692, 2.509, -1.332], [-2.173, -1.255, -1.332], [-4.346, 2.509, -1.332], [-6.519, 6.273, -1.332], [-8.692, -5.018, 1.332], [-2.173, 6.273, 1.332], [-6.519, -1.255, 1.332], [-8.692, 2.509, 1.332], [-2.173, -1.255, 1.332], [-4.346, 2.509, 1.332], [-6.519, 6.273, 1.332], [-6.519, -3.764, 2.212], [-8.692, 0.0, 2.212], [-4.346, 0.0, 2.212], [-6.519, 3.764, 2.212], [0.0, 0.0, 2.212], [-2.173, 3.764, 2.212], [-4.346, 7.528, 2.212], [-6.519, -3.764, 4.877], [-8.692, 0.0, 4.877], [-4.346, 0.0, 4.877], [-6.519, 3.764, 4.877], [0.0, 0.0, 4.877], [-2.173, 3.764, 4.877], [-4.346, 7.528, 4.877], [-8.692, -5.018, 5.757], [-2.173, 6.273, 5.757], [-6.519, -1.255, 5.757], [-8.692, 2.509, 5.757], [-2.173, -1.255, 5.757], [-4.346, 2.509, 5.757], [-6.519, 6.273, 5.757], [-8.756, -5.044, 8.444], [-2.264, 6.284, 8.408], [-6.59, -1.172, 8.52], [-8.647, 2.396, 8.43], [-2.17, -1.258, 8.393], [-4.402, 2.565, 8.455], [-6.436, 6.286, 8.451], [-6.512, -3.764, 8.717], [-10.798, 3.704, 9.092], [-4.318, 0.032, 9.193], [-2.246, 3.836, 9.361], [-6.634, 3.789, 9.419], [-4.322, 7.62, 9.466], [-8.879, -0.064, 9.499], [-2.218, 10.753, 11.807], [-1.241, 3.915, 11.855], [-3.692, -0.703, 11.848], [-7.546, 4.67, 11.886], [-4.692, 2.566, 11.908], [-4.156, 7.326, 12.053], [-9.042, 0.118, 12.108], [-2.389, 8.668, 13.554], [-1.77, 0.074, 13.682], [-2.834, 3.132, 13.74], [-9.196, 3.887, 13.728], [-6.174, 3.587, 13.775], [-9.71, -1.845, 13.77], [-4.794, 0.668, 13.779], [-3.319, -2.467, 13.797], [-1.423, 2.036, 14.679], [-7.802, 2.735, 14.706], [-2.667, 4.998, 14.777], [-4.988, -3.148, 14.819], [-6.361, -0.151, 14.831], [-2.214, 10.497, 14.81], [-8.273, -2.802, 14.787], [-5.906, 5.207, 14.917], [-6.978, -5.784, 14.887], [-3.432, -0.551, 14.884], [-4.013, 7.868, 14.9], [-9.689, 0.039, 14.928], [-4.608, 2.416, 14.962], [-6.726, -3.793, 15.731], [-7.917, -0.901, 15.865], [-8.782, -6.433, 16.002], [-5.722, 6.913, 15.966], [-9.308, 1.91, 15.977], [-2.642, 6.76, 16.122], [-4.232, 4.27, 16.021], [-6.434, 1.725, 16.033], [-3.941, 9.77, 15.984], [-4.997, -1.345, 16.159], [-3.038, 1.286, 16.061], [-1.259, 3.799, 16.097], [-7.626, 4.472, 16.193], [-2.405, 8.735, 17.233], [-1.622, 0.181, 17.406], [-3.342, -2.424, 17.31], [-7.456, 6.421, 17.248], [-9.454, 3.695, 17.274], [-3.008, 3.067, 17.391], [-4.848, 0.647, 17.292], [-6.755, -2.168, 17.239], [-8.284, -4.701, 17.284], [-4.362, 5.985, 17.394], [-5.981, 3.426, 17.378], [-7.966, 0.736, 17.336], [-9.677, -1.863, 17.276], [-3.44, -0.553, 18.526], [-4.612, 2.302, 18.741], [-6.358, -0.392, 18.543], [-8.295, -2.934, 18.663], [-1.358, 2.107, 18.436], [-6.092, 5.244, 18.566], [-7.822, 2.686, 18.452], [-9.775, -0.019, 18.505], [-2.74, 5.016, 18.436], [-5.139, -3.013, 18.468], [-6.788, -5.882, 18.538], [-2.26, 10.406, 18.702], [-3.946, 7.81, 18.566], [-4.091, 9.66, 19.776], [-2.934, 1.213, 19.79], [-4.89, -1.393, 19.924], [-6.67, -4.059, 19.77], [-8.606, -6.437, 19.743], [-4.445, 4.293, 19.8], [-6.428, 1.473, 19.746], [-8.172, -0.968, 19.73], [-1.411, 3.838, 19.784], [-5.772, 7.125, 19.687], [-7.532, 4.306, 19.908], [-9.333, 1.74, 19.767], [-2.565, 6.614, 19.905], [-4.756, 0.547, 20.93], [-5.945, 3.211, 21.043], [-7.913, 0.673, 21.182], [-9.642, -1.957, 21.058], [-3.085, 3.026, 21.014], [-7.288, 6.202, 21.038], [-9.355, 3.639, 20.901], [-2.432, 8.604, 20.852], [-4.357, 6.081, 21.132], [-6.697, -2.166, 20.91], [-8.45, -4.599, 20.985], [-1.437, 0.11, 21.067], [-3.431, -2.564, 21.134], [-3.256, -0.568, 22.192], [-4.501, 2.175, 22.42], [-6.359, -0.354, 22.266], [-8.111, -2.936, 22.346], [-1.429, 1.985, 22.221], [-5.94, 5.064, 22.331], [-7.771, 2.595, 22.182], [-9.722, -0.065, 22.235], [-2.78, 4.906, 22.237], [-5.194, -3.278, 22.242], [-6.962, -5.862, 22.24], [-2.102, 10.272, 22.277], [-3.97, 7.944, 22.3]]}, "structure_relaxed_in_r2scan": {"lattice_angstrom": [[-2.173, 11.292, 0.0], [-8.692, -7.528, 0.0], [2.302, -3.622, 40.76]], "species": ["Nb", "Nb", "Nb", "Nb", "Nb", "Nb", "Nb", "Nb", "Nb", "Nb", "Nb", "Nb", "Nb", "N", "N", "N", "N", "N", "N", "N", "N", "N", "N", "N", "N", "N", "Nb", "Nb", "Nb", "Nb", "Nb", "Nb", "Nb", "Se", "Se", "Se", "Se", "Se", "Se", "Se", "Se", "Cd", "Cd", "Cd", "Cd", "Cd", "Cd", "Se", "Se", "Se", "Se", "Se", "Se", "Se", "Cd", "Cd", "Cd", "Cd", "Cd", "Cd", "Cd", "Se", "Se", "Se", "Se", "Se", "Se", "Se", "Cd", "Cd", "Cd", "Cd", "Cd", "Cd", "Cd", "Se", "Se", "Se", "Se", "Se", "Se", "Se", "Cd", "Cd", "Cd", "Cd", "Cd", "Cd", "Cd", "Se", "Se", "Se", "Se", "Se", "Se", "Se", "Cd", "Cd", "Cd", "Cd", "Cd", "Cd", "Cd", "Se", "Se", "Se", "Se", "Se", "Se", "Se", "Cd", "Cd", "Cd", "Cd", "Cd", "Cd", "Cd", "Se", "Se", "Se", "Se", "Se", "Se", "Se", "Cd", "Cd", "Cd", "Cd", "Cd", "Cd", "Cd", "Se", "Se", "Se", "Se", "Se", "Se", "Se", "Nb", "Nb", "Nb", "Nb", "Nb", "Nb", "Nb", "Nb", "N", "N", "N", "N", "N", "N", "N", "N", "N", "N", "N", "N", "N", "Nb", "Nb", "Nb", "Nb", "Nb", "Nb", "Nb", "Nb", "Nb", "Nb", "Nb", "Nb", "Nb", "N", "N", "N", "N", "N", "N", "N", "N", "N", "N", "N", "N", "N", "Nb", "Nb", "Nb", "Nb", "Nb", "Nb", "Nb", "Nb", "Nb", "Nb", "Nb", "Nb", "Nb", "N", "N", "N", "N", "N", "N", "N", "N", "N", "N", "N", "N", "N", "Nb", "Nb", "Nb", "Nb", "Nb", "Nb", "Nb", "Nb", "Nb", "Nb", "Nb", "Nb", "Nb", "N", "N", "N", "N", "N", "N", "N", "N", "N", "N", "N", "N", "N"], "cartesian_positions_angstrom": [[-7.29, 2.222, -17.327], [-3.555, 7.436, -17.361], [-4.042, 2.069, -17.268], [-0.748, 1.545, -17.194], [-7.859, -3.252, -17.231], [-5.876, -0.507, -17.366], [-8.513, 5.134, -17.252], [-2.29, 4.494, -17.282], [-10.677, 2.421, -17.164], [-4.489, -3.588, -17.144], [-2.711, -0.777, -17.098], [-5.391, 4.669, -17.126], [-9.083, -0.371, -17.069], [-8.977, 1.454, -16.152], [-2.01, 6.379, -16.152], [-7.576, -1.352, -16.131], [-5.184, 6.609, -16.131], [-3.426, 9.238, -16.028], [-2.561, 0.927, -16.052], [-8.046, -7.097, -16.032], [-5.712, 1.193, -16.183], [-7.045, 4.045, -15.973], [-9.412, -4.022, -16.085], [-4.399, -1.681, -15.964], [-6.308, -4.272, -15.978], [-3.846, 3.875, -15.661], [-4.964, 8.487, -15.074], [-8.667, 3.179, -15.088], [-6.142, -2.316, -15.18], [-3.603, 5.831, -15.044], [-2.273, 2.601, -15.025], [-7.878, -5.223, -15.06], [-5.622, 2.76, -15.024], [-7.415, 1.733, -13.263], [-5.579, 6.283, -13.196], [-8.796, 4.844, -13.063], [-4.078, 2.346, -12.852], [-0.65, 2.804, -12.956], [-2.063, 6.509, -12.858], [-2.133, -1.256, -12.894], [-6.183, -2.076, -12.635], [-8.265, -0.561, -12.126], [-4.391, -0.219, -11.949], [-0.203, 0.303, -11.919], [-6.445, 3.922, -11.929], [-2.512, 4.248, -11.651], [-4.102, 7.747, -11.572], [-8.613, -0.037, -9.459], [-0.002, -0.005, -9.312], [-4.412, -0.012, -9.298], [-2.177, 3.764, -9.143], [-6.514, 3.811, -9.319], [-6.534, -3.797, -9.518], [-4.331, 7.54, -9.031], [-8.54, -4.996, -8.419], [-2.05, 6.32, -8.397], [-6.546, -1.431, -8.421], [-8.671, 2.448, -8.468], [-2.208, -1.171, -8.404], [-4.394, 2.488, -8.41], [-6.673, 6.348, -8.411], [-8.692, -5.018, -5.757], [-2.173, 6.273, -5.757], [-6.519, -1.255, -5.757], [-8.692, 2.509, -5.757], [-2.173, -1.255, -5.757], [-4.346, 2.509, -5.757], [-6.519, 6.273, -5.757], [-6.519, -3.764, -4.877], [-8.692, 0.0, -4.877], [-4.346, 0.0, -4.877], [-6.519, 3.764, -4.877], [0.0, 0.0, -4.877], [-2.173, 3.764, -4.877], [-4.346, 7.528, -4.877], [-6.519, -3.764, -2.212], [-8.692, 0.0, -2.212], [-4.346, 0.0, -2.212], [-6.519, 3.764, -2.212], [0.0, 0.0, -2.212], [-2.173, 3.764, -2.212], [-4.346, 7.528, -2.212], [-8.692, -5.018, -1.332], [-2.173, 6.273, -1.332], [-6.519, -1.255, -1.332], [-8.692, 2.509, -1.332], [-2.173, -1.255, -1.332], [-4.346, 2.509, -1.332], [-6.519, 6.273, -1.332], [-8.692, -5.018, 1.332], [-2.173, 6.273, 1.332], [-6.519, -1.255, 1.332], [-8.692, 2.509, 1.332], [-2.173, -1.255, 1.332], [-4.346, 2.509, 1.332], [-6.519, 6.273, 1.332], [-6.519, -3.764, 2.212], [-8.692, 0.0, 2.212], [-4.346, 0.0, 2.212], [-6.519, 3.764, 2.212], [0.0, 0.0, 2.212], [-2.173, 3.764, 2.212], [-4.346, 7.528, 2.212], [-6.519, -3.764, 4.877], [-8.692, 0.0, 4.877], [-4.346, 0.0, 4.877], [-6.519, 3.764, 4.877], [0.0, 0.0, 4.877], [-2.173, 3.764, 4.877], [-4.346, 7.528, 4.877], [-8.692, -5.018, 5.757], [-2.173, 6.273, 5.757], [-6.519, -1.255, 5.757], [-8.692, 2.509, 5.757], [-2.173, -1.255, 5.757], [-4.346, 2.509, 5.757], [-6.519, 6.273, 5.757], [-8.758, -5.027, 8.42], [-2.292, 6.288, 8.391], [-6.598, -1.176, 8.488], [-8.633, 2.417, 8.413], [-2.188, -1.225, 8.373], [-4.402, 2.567, 8.428], [-6.454, 6.264, 8.439], [-6.51, -3.762, 8.749], [-10.798, 3.718, 9.124], [-4.342, 0.046, 9.269], [-2.263, 3.843, 9.389], [-6.616, 3.767, 9.507], [-4.351, 7.649, 9.45], [-8.898, -0.052, 9.467], [-2.237, 10.742, 11.764], [-1.205, 3.879, 11.823], [-3.8, -0.746, 11.855], [-7.565, 4.726, 11.899], [-4.798, 2.508, 11.884], [-4.213, 7.329, 12.037], [-9.076, 0.102, 12.064], [-2.423, 8.633, 13.486], [-1.779, 0.012, 13.688], [-2.829, 3.054, 13.692], [-9.194, 3.851, 13.693], [-6.226, 3.56, 13.793], [-9.793, -1.851, 13.728], [-4.904, 0.613, 13.777], [-3.368, -2.504, 13.788], [-1.374, 1.974, 14.544], [-7.859, 2.636, 14.682], [-2.79, 4.962, 14.643], [-5.089, -3.159, 14.77], [-6.468, -0.188, 14.722], [-2.201, 10.443, 14.699], [-8.352, -2.802, 14.783], [-5.972, 5.202, 14.865], [-7.029, -5.838, 14.882], [-3.478, -0.518, 14.82], [-4.051, 7.855, 14.879], [-9.736, -0.006, 14.872], [-4.637, 2.438, 14.854], [-6.766, -3.795, 15.643], [-7.932, -0.908, 15.845], [-8.843, -6.551, 15.925], [-5.762, 6.846, 15.919], [-9.406, 1.842, 15.895], [-2.685, 6.699, 15.992], [-4.284, 4.245, 15.97], [-6.421, 1.674, 16.018], [-3.979, 9.748, 15.911], [-5.065, -1.334, 16.099], [-3.078, 1.362, 15.981], [-1.329, 3.745, 15.968], [-7.679, 4.434, 16.133], [-2.442, 8.679, 17.192], [-1.716, 0.198, 17.332], [-3.433, -2.428, 17.256], [-7.487, 6.386, 17.192], [-9.514, 3.642, 17.204], [-2.986, 3.099, 17.38], [-4.87, 0.676, 17.215], [-6.818, -2.28, 17.166], [-8.484, -4.797, 17.26], [-4.383, 5.998, 17.342], [-5.977, 3.466, 17.318], [-8.021, 0.753, 17.274], [-9.778, -1.907, 17.189], [-3.548, -0.604, 18.407], [-4.693, 2.332, 18.705], [-6.416, -0.44, 18.4], [-8.414, -2.966, 18.608], [-1.388, 2.0, 18.535], [-6.118, 5.255, 18.618], [-7.843, 2.704, 18.363], [-9.824, -0.082, 18.506], [-2.781, 5.089, 18.446], [-5.252, -3.054, 18.497], [-6.788, -5.898, 18.461], [-2.338, 10.456, 18.67], [-3.943, 7.825, 18.553], [-4.133, 9.654, 19.708], [-3.123, 1.174, 19.767], [-4.89, -1.306, 19.842], [-6.794, -4.083, 19.709], [-8.57, -6.41, 19.73], [-4.484, 4.271, 19.774], [-6.436, 1.447, 19.605], [-8.19, -1.017, 19.708], [-1.503, 3.815, 19.675], [-5.82, 7.163, 19.631], [-7.635, 4.228, 19.863], [-9.403, 1.764, 19.707], [-2.659, 6.606, 19.905], [-4.916, 0.581, 21.031], [-5.997, 3.154, 20.986], [-7.817, 0.742, 21.026], [-9.76, -2.03, 20.988], [-3.078, 3.055, 20.976], [-7.396, 6.139, 20.896], [-9.472, 3.654, 20.926], [-2.487, 8.542, 20.79], [-4.507, 6.072, 21.093], [-6.622, -2.158, 20.78], [-8.553, -4.543, 20.936], [-1.496, 0.124, 20.921], [-3.439, -2.563, 21.079], [-3.279, -0.57, 22.184], [-4.461, 2.229, 22.394], [-6.523, -0.4, 22.227], [-8.163, -2.871, 22.254], [-1.453, 1.956, 22.196], [-6.014, 5.057, 22.279], [-7.817, 2.57, 22.186], [-9.643, -0.062, 22.176], [-2.843, 4.944, 22.226], [-5.22, -3.261, 22.161], [-7.039, -5.817, 22.164], [-2.192, 10.261, 22.225], [-3.964, 7.909, 22.281]]}}, {"contact_face": "(111)", "contact_strains_percent": [2.2, 2.2], "area_angstrom2": 114.5, "formula": "Cd48N65Nb67Se57", "electron_barrier_eV": 0.0, "hole_barrier_eV": 1.41, "interface_energy_J_per_m2": 0.65, "rough_electron_barrier_at_the_opposite_face_eV": -0.42, "depth_of_the_deepest_atom_whose_bonding_differs_from_the_bulks_angstrom": 3.7, "k_mesh": [4, 4, 1], "largest_force_eV_per_angstrom": 0.089, "relaxation_settled": true, "thickest_mixed_layer_angstrom": 0.0, "contact_atoms": 132, "contact_atoms_over_3.6_angstrom_from_the_semiconductors": 94, "structure_from_the_learned_potential": {"lattice_angstrom": [[-2.173, 11.292, 0.0], [-8.692, -7.528, 0.0], [2.646, 8.08, 40.717]], "species": ["Nb", "Nb", "Nb", "Nb", "Nb", "Nb", "Nb", "Nb", "Nb", "Nb", "Nb", "Nb", "Nb", "N", "N", "N", "N", "N", "N", "N", "N", "N", "N", "N", "N", "N", "Nb", "Nb", "Nb", "Nb", "Nb", "Nb", "Se", "Se", "Se", "Se", "Se", "Se", "Se", "Cd", "Cd", "Cd", "Cd", "Cd", "Cd", "Se", "Se", "Se", "Se", "Se", "Se", "Se", "Cd", "Cd", "Cd", "Cd", "Cd", "Cd", "Cd", "Se", "Se", "Se", "Se", "Se", "Se", "Se", "Cd", "Cd", "Cd", "Cd", "Cd", "Cd", "Cd", "Se", "Se", "Se", "Se", "Se", "Se", "Se", "Cd", "Cd", "Cd", "Cd", "Cd", "Cd", "Cd", "Se", "Se", "Se", "Se", "Se", "Se", "Se", "Cd", "Cd", "Cd", "Cd", "Cd", "Cd", "Cd", "Se", "Se", "Se", "Se", "Se", "Se", "Se", "Cd", "Cd", "Cd", "Cd", "Cd", "Cd", "Cd", "Se", "Se", "Se", "Se", "Se", "Se", "Se", "Cd", "Cd", "Cd", "Cd", "Cd", "Cd", "Cd", "Se", "Se", "Se", "Se", "Se", "Se", "Se", "Se", "Nb", "Nb", "Nb", "Nb", "Nb", "Nb", "Nb", "Nb", "Nb", "N", "N", "N", "N", "N", "N", "N", "N", "N", "N", "N", "N", "N", "Nb", "Nb", "Nb", "Nb", "Nb", "Nb", "Nb", "Nb", "Nb", "Nb", "Nb", "Nb", "Nb", "N", "N", "N", "N", "N", "N", "N", "N", "N", "N", "N", "N", "N", "Nb", "Nb", "Nb", "Nb", "Nb", "Nb", "Nb", "Nb", "Nb", "Nb", "Nb", "Nb", "Nb", "N", "N", "N", "N", "N", "N", "N", "N", "N", "N", "N", "N", "N", "Nb", "Nb", "Nb", "Nb", "Nb", "Nb", "Nb", "Nb", "Nb", "Nb", "Nb", "Nb", "Nb", "N", "N", "N", "N", "N", "N", "N", "N", "N", "N", "N", "N", "N"], "cartesian_positions_angstrom": [[-9.057, -3.091, -17.193], [-5.737, 7.941, -17.238], [-5.95, 1.476, -17.126], [-2.91, 6.149, -17.163], [-8.937, -0.079, -17.148], [-3.245, 3.039, -17.241], [-2.633, 9.329, -17.174], [-8.719, 3.312, -17.369], [-6.061, -1.591, -17.086], [-3.396, -0.255, -17.182], [-5.872, 4.564, -17.157], [-6.323, -4.786, -17.047], [-0.501, 1.261, -16.924], [-4.197, 1.398, -16.317], [-7.403, -6.306, -16.237], [-1.494, -0.317, -16.052], [-3.815, 7.8, -16.048], [-1.422, 2.874, -16.065], [-9.614, 1.748, -16.051], [-6.913, 3.116, -16.071], [-6.67, 6.281, -16.041], [-7.06, 0.022, -15.926], [-7.15, -3.21, -15.956], [-4.049, 4.616, -15.964], [-4.292, -1.69, -15.854], [-1.17, 6.059, -15.849], [-2.393, -1.828, -15.075], [-7.912, 1.734, -15.078], [-2.168, 4.495, -14.982], [-4.834, 6.321, -14.989], [-7.941, -1.681, -14.933], [-5.219, -3.287, -14.917], [-8.88, -3.634, -13.176], [-4.212, 2.708, -13.178], [-2.829, 6.453, -13.117], [-6.013, -1.42, -13.07], [-6.628, 6.388, -12.88], [-2.125, -1.115, -12.595], [-8.308, 2.018, -12.582], [-6.353, 3.81, -12.071], [-4.322, 0.411, -11.98], [-10.544, 2.97, -11.736], [-2.537, 4.138, -11.725], [-4.727, 7.696, -11.631], [-7.846, -2.08, -11.247], [-8.65, -0.141, -9.51], [-6.532, -3.701, -9.459], [-6.5, 3.82, -9.401], [-10.768, 3.745, -9.269], [-4.367, 0.057, -9.359], [-2.164, 3.758, -9.212], [-4.33, 7.558, -9.107], [-8.572, -4.96, -8.403], [-2.064, 6.287, -8.378], [-6.492, -1.264, -8.348], [-8.575, 2.424, -8.427], [-2.179, -1.151, -8.404], [-4.394, 2.537, -8.389], [-6.579, 6.301, -8.404], [-8.692, -5.018, -5.757], [-2.173, 6.273, -5.757], [-6.519, -1.255, -5.757], [-8.692, 2.509, -5.757], [-2.173, -1.255, -5.757], [-4.346, 2.509, -5.757], [-6.519, 6.273, -5.757], [-6.519, -3.764, -4.877], [-8.692, 0.0, -4.877], [-4.346, 0.0, -4.877], [-6.519, 3.764, -4.877], [0.0, 0.0, -4.877], [-2.173, 3.764, -4.877], [-4.346, 7.528, -4.877], [-6.519, -3.764, -2.212], [-8.692, 0.0, -2.212], [-4.346, 0.0, -2.212], [-6.519, 3.764, -2.212], [0.0, 0.0, -2.212], [-2.173, 3.764, -2.212], [-4.346, 7.528, -2.212], [-8.692, -5.018, -1.332], [-2.173, 6.273, -1.332], [-6.519, -1.255, -1.332], [-8.692, 2.509, -1.332], [-2.173, -1.255, -1.332], [-4.346, 2.509, -1.332], [-6.519, 6.273, -1.332], [-8.692, -5.018, 1.332], [-2.173, 6.273, 1.332], [-6.519, -1.255, 1.332], [-8.692, 2.509, 1.332], [-2.173, -1.255, 1.332], [-4.346, 2.509, 1.332], [-6.519, 6.273, 1.332], [-6.519, -3.764, 2.212], [-8.692, 0.0, 2.212], [-4.346, 0.0, 2.212], [-6.519, 3.764, 2.212], [0.0, 0.0, 2.212], [-2.173, 3.764, 2.212], [-4.346, 7.528, 2.212], [-6.519, -3.764, 4.877], [-8.692, 0.0, 4.877], [-4.346, 0.0, 4.877], [-6.519, 3.764, 4.877], [0.0, 0.0, 4.877], [-2.173, 3.764, 4.877], [-4.346, 7.528, 4.877], [-8.692, -5.018, 5.757], [-2.173, 6.273, 5.757], [-6.519, -1.255, 5.757], [-8.692, 2.509, 5.757], [-2.173, -1.255, 5.757], [-4.346, 2.509, 5.757], [-6.519, 6.273, 5.757], [-8.716, -5.114, 8.45], [-2.139, 6.246, 8.407], [-6.469, -1.228, 8.465], [-8.629, 2.606, 8.448], [-2.225, -1.381, 8.437], [-4.459, 2.504, 8.432], [-6.486, 6.357, 8.404], [-8.662, 0.051, 9.046], [-2.211, 3.709, 9.12], [-2.24, 11.143, 9.25], [-6.573, -3.791, 9.203], [-6.505, 3.94, 9.428], [-4.291, 7.431, 9.433], [-4.263, 0.03, 9.399], [-2.41, 11.245, 11.901], [-9.385, -2.888, 11.759], [-5.966, -3.446, 11.779], [-3.613, 3.181, 11.811], [-9.128, 0.636, 11.798], [-3.839, 6.913, 11.996], [-6.741, 4.518, 12.053], [-4.125, -0.236, 12.03], [-1.673, 6.439, 13.504], [-4.598, 4.917, 13.503], [-7.668, -3.031, 13.678], [-4.617, 1.734, 13.708], [-1.805, 3.33, 13.683], [-10.175, 2.061, 13.721], [-2.131, -0.094, 13.716], [-7.171, 6.453, 13.725], [-7.508, 0.461, 13.789], [-8.619, -4.455, 14.76], [-2.473, 8.122, 14.736], [-8.402, -1.271, 14.511], [-5.476, 3.386, 14.782], [-2.842, 1.652, 14.759], [-2.967, -1.538, 14.778], [-2.706, 4.811, 14.753], [-5.414, 6.537, 14.809], [-8.376, 2.045, 14.774], [-5.695, 0.198, 14.836], [-5.796, -3.076, 14.851], [-0.167, -0.136, 14.888], [-8.157, 5.163, 14.843], [-3.464, 6.544, 15.76], [-9.073, 3.731, 15.945], [-0.965, 1.567, 15.823], [-3.89, -2.924, 15.925], [-6.673, -1.398, 15.88], [-3.912, 0.046, 15.978], [-6.528, 1.943, 15.94], [-9.296, 0.279, 15.922], [-3.374, 9.649, 16.121], [-6.298, 4.881, 16.047], [-6.856, -4.545, 16.128], [-3.73, 3.246, 16.172], [-9.497, -2.668, 15.9], [-4.94, -1.477, 17.284], [-7.08, 6.653, 17.234], [-7.41, 3.419, 17.367], [-7.496, 0.304, 17.283], [-7.754, -2.793, 17.263], [-7.993, -6.168, 17.271], [-10.084, 1.949, 17.228], [-1.72, 6.392, 17.274], [-1.718, 3.234, 17.219], [-2.046, 0.121, 17.251], [-4.371, 7.938, 17.234], [-4.449, 5.061, 17.199], [-4.771, 1.665, 17.319], [-8.497, -1.187, 18.609], [-8.577, -4.437, 18.533], [-0.249, -0.275, 18.488], [-2.604, 8.124, 18.494], [-2.772, 4.708, 18.511], [-2.882, 1.783, 18.505], [-2.935, -1.589, 18.364], [-5.372, 6.508, 18.635], [-5.43, 3.47, 18.47], [-5.757, 0.184, 18.668], [-5.959, -3.162, 18.502], [-8.269, 5.204, 18.402], [-8.397, 1.864, 18.663], [-6.648, -1.459, 19.768], [-6.822, -4.675, 19.9], [-9.262, 3.662, 19.652], [-9.518, 0.302, 19.78], [-0.888, 4.736, 19.587], [-1.004, 1.483, 19.769], [-3.492, 9.659, 19.855], [-3.398, 6.428, 19.721], [-3.764, 3.236, 19.888], [-3.788, 0.051, 19.612], [-4.091, -2.981, 19.684], [-6.517, 4.904, 19.738], [-6.468, 1.934, 19.759], [-1.606, 6.204, 21.047], [-1.804, 3.236, 20.913], [-2.198, -0.014, 21.096], [-4.442, 7.973, 20.895], [-4.609, 4.958, 20.891], [-4.69, 1.587, 21.01], [-4.833, -1.317, 21.037], [-7.031, 6.65, 20.959], [-7.551, 3.35, 21.016], [-7.564, 0.291, 20.871], [-7.782, -2.949, 20.864], [-7.87, -6.203, 21.154], [-10.205, 2.037, 20.863], [-8.434, -1.301, 22.2], [-8.694, -4.468, 22.248], [-0.305, -0.25, 22.199], [-2.545, 7.948, 22.147], [-2.806, 4.798, 22.226], [-2.834, 1.756, 22.24], [-3.045, -1.728, 22.235], [-5.258, 6.505, 22.304], [-5.605, 3.339, 22.215], [-5.858, 0.24, 22.272], [-5.86, -3.025, 22.153], [-8.119, 5.121, 22.208], [-8.44, 1.816, 22.259]]}, "structure_relaxed_in_r2scan": {"lattice_angstrom": [[-2.173, 11.292, 0.0], [-8.692, -7.528, 0.0], [2.641, 8.034, 40.648]], "species": ["Nb", "Nb", "Nb", "Nb", "Nb", "Nb", "Nb", "Nb", "Nb", "Nb", "Nb", "Nb", "Nb", "N", "N", "N", "N", "N", "N", "N", "N", "N", "N", "N", "N", "N", "Nb", "Nb", "Nb", "Nb", "Nb", "Nb", "Se", "Se", "Se", "Se", "Se", "Se", "Se", "Cd", "Cd", "Cd", "Cd", "Cd", "Cd", "Se", "Se", "Se", "Se", "Se", "Se", "Se", "Cd", "Cd", "Cd", "Cd", "Cd", "Cd", "Cd", "Se", "Se", "Se", "Se", "Se", "Se", "Se", "Cd", "Cd", "Cd", "Cd", "Cd", "Cd", "Cd", "Se", "Se", "Se", "Se", "Se", "Se", "Se", "Cd", "Cd", "Cd", "Cd", "Cd", "Cd", "Cd", "Se", "Se", "Se", "Se", "Se", "Se", "Se", "Cd", "Cd", "Cd", "Cd", "Cd", "Cd", "Cd", "Se", "Se", "Se", "Se", "Se", "Se", "Se", "Cd", "Cd", "Cd", "Cd", "Cd", "Cd", "Cd", "Se", "Se", "Se", "Se", "Se", "Se", "Se", "Cd", "Cd", "Cd", "Cd", "Cd", "Cd", "Cd", "Se", "Se", "Se", "Se", "Se", "Se", "Se", "Se", "Nb", "Nb", "Nb", "Nb", "Nb", "Nb", "Nb", "Nb", "Nb", "N", "N", "N", "N", "N", "N", "N", "N", "N", "N", "N", "N", "N", "Nb", "Nb", "Nb", "Nb", "Nb", "Nb", "Nb", "Nb", "Nb", "Nb", "Nb", "Nb", "Nb", "N", "N", "N", "N", "N", "N", "N", "N", "N", "N", "N", "N", "N", "Nb", "Nb", "Nb", "Nb", "Nb", "Nb", "Nb", "Nb", "Nb", "Nb", "Nb", "Nb", "Nb", "N", "N", "N", "N", "N", "N", "N", "N", "N", "N", "N", "N", "N", "Nb", "Nb", "Nb", "Nb", "Nb", "Nb", "Nb", "Nb", "Nb", "Nb", "Nb", "Nb", "Nb", "N", "N", "N", "N", "N", "N", "N", "N", "N", "N", "N", "N", "N"], "cartesian_positions_angstrom": [[-8.89, -3.025, -17.103], [-5.696, 7.946, -17.2], [-5.896, 1.602, -17.118], [-2.964, 6.222, -17.189], [-8.981, -0.004, -17.114], [-3.274, 3.135, -17.241], [-2.687, 9.402, -17.115], [-8.721, 3.391, -17.348], [-6.265, -1.529, -17.053], [-3.333, -0.222, -17.111], [-5.992, 4.576, -17.033], [-6.389, -4.842, -17.06], [-0.664, 1.279, -16.853], [-4.21, 1.447, -16.254], [-7.43, -6.265, -16.253], [-1.473, -0.185, -15.899], [-3.806, 7.83, -15.97], [-1.41, 2.978, -16.064], [-9.68, 1.83, -16.039], [-6.956, 3.222, -15.956], [-6.705, 6.359, -16.008], [-7.136, 0.1, -15.877], [-7.122, -3.269, -15.86], [-4.105, 4.709, -15.954], [-4.364, -1.68, -15.9], [-1.178, 6.134, -15.853], [-2.44, -1.809, -15.113], [-7.962, 1.787, -15.09], [-2.174, 4.588, -14.992], [-4.87, 6.338, -14.92], [-7.933, -1.654, -14.872], [-5.269, -3.213, -14.919], [-8.916, -3.645, -13.173], [-4.209, 2.771, -13.149], [-2.83, 6.491, -13.092], [-5.945, -1.364, -13.065], [-6.694, 6.362, -12.885], [-2.075, -1.054, -12.582], [-8.316, 1.998, -12.55], [-6.385, 3.815, -12.08], [-4.228, 0.462, -11.994], [-10.51, 3.092, -11.792], [-2.527, 4.193, -11.714], [-4.798, 7.767, -11.737], [-7.783, -2.115, -11.308], [-8.644, -0.16, -9.504], [-6.537, -3.706, -9.435], [-6.522, 3.804, -9.373], [-10.76, 3.739, -9.255], [-4.362, 0.053, -9.35], [-2.174, 3.758, -9.187], [-4.348, 7.56, -9.17], [-8.588, -4.98, -8.419], [-2.092, 6.302, -8.399], [-6.492, -1.262, -8.358], [-8.587, 2.382, -8.443], [-2.174, -1.168, -8.424], [-4.406, 2.533, -8.401], [-6.564, 6.294, -8.422], [-8.692, -5.018, -5.757], [-2.173, 6.273, -5.757], [-6.519, -1.255, -5.757], [-8.692, 2.509, -5.757], [-2.173, -1.255, -5.757], [-4.346, 2.509, -5.757], [-6.519, 6.273, -5.757], [-6.519, -3.764, -4.877], [-8.692, 0.0, -4.877], [-4.346, 0.0, -4.877], [-6.519, 3.764, -4.877], [0.0, 0.0, -4.877], [-2.173, 3.764, -4.877], [-4.346, 7.528, -4.877], [-6.519, -3.764, -2.212], [-8.692, 0.0, -2.212], [-4.346, 0.0, -2.212], [-6.519, 3.764, -2.212], [0.0, 0.0, -2.212], [-2.173, 3.764, -2.212], [-4.346, 7.528, -2.212], [-8.692, -5.018, -1.332], [-2.173, 6.273, -1.332], [-6.519, -1.255, -1.332], [-8.692, 2.509, -1.332], [-2.173, -1.255, -1.332], [-4.346, 2.509, -1.332], [-6.519, 6.273, -1.332], [-8.692, -5.018, 1.332], [-2.173, 6.273, 1.332], [-6.519, -1.255, 1.332], [-8.692, 2.509, 1.332], [-2.173, -1.255, 1.332], [-4.346, 2.509, 1.332], [-6.519, 6.273, 1.332], [-6.519, -3.764, 2.212], [-8.692, 0.0, 2.212], [-4.346, 0.0, 2.212], [-6.519, 3.764, 2.212], [0.0, 0.0, 2.212], [-2.173, 3.764, 2.212], [-4.346, 7.528, 2.212], [-6.519, -3.764, 4.877], [-8.692, 0.0, 4.877], [-4.346, 0.0, 4.877], [-6.519, 3.764, 4.877], [0.0, 0.0, 4.877], [-2.173, 3.764, 4.877], [-4.346, 7.528, 4.877], [-8.692, -5.018, 5.757], [-2.173, 6.273, 5.757], [-6.519, -1.255, 5.757], [-8.692, 2.509, 5.757], [-2.173, -1.255, 5.757], [-4.346, 2.509, 5.757], [-6.519, 6.273, 5.757], [-8.739, -5.106, 8.43], [-2.14, 6.233, 8.386], [-6.464, -1.224, 8.437], [-8.641, 2.61, 8.425], [-2.217, -1.377, 8.42], [-4.459, 2.499, 8.404], [-6.495, 6.337, 8.388], [-8.662, 0.049, 9.044], [-2.228, 3.709, 9.191], [-2.244, 11.152, 9.298], [-6.586, -3.797, 9.207], [-6.503, 3.923, 9.465], [-4.296, 7.425, 9.42], [-4.25, 0.033, 9.437], [-2.391, 11.359, 11.917], [-9.375, -2.796, 11.7], [-5.948, -3.424, 11.732], [-3.631, 3.188, 11.755], [-9.175, 0.686, 11.752], [-3.857, 6.979, 11.998], [-6.792, 4.408, 12.079], [-4.17, -0.253, 12.048], [-1.673, 6.455, 13.488], [-4.638, 4.976, 13.457], [-7.663, -3.01, 13.612], [-4.598, 1.775, 13.699], [-1.77, 3.376, 13.618], [-10.184, 2.079, 13.71], [-2.109, -0.102, 13.735], [-7.177, 6.463, 13.701], [-7.598, 0.476, 13.782], [-8.562, -4.486, 14.62], [-2.469, 8.134, 14.749], [-8.381, -1.261, 14.563], [-5.423, 3.37, 14.808], [-2.817, 1.715, 14.687], [-2.966, -1.547, 14.746], [-2.788, 4.81, 14.656], [-5.381, 6.586, 14.765], [-8.418, 2.173, 14.723], [-5.728, 0.269, 14.788], [-5.773, -3.059, 14.744], [-0.181, -0.117, 14.875], [-8.162, 5.164, 14.797], [-3.479, 6.548, 15.706], [-9.102, 3.838, 15.904], [-0.941, 1.673, 15.741], [-3.891, -2.882, 15.852], [-6.518, -1.43, 15.802], [-3.929, 0.059, 15.94], [-6.647, 1.938, 15.898], [-9.25, 0.434, 15.899], [-3.386, 9.701, 16.148], [-6.261, 4.921, 15.95], [-6.839, -4.524, 16.052], [-3.691, 3.282, 16.231], [-9.521, -2.764, 15.831], [-4.888, -1.46, 17.262], [-7.081, 6.653, 17.164], [-7.429, 3.512, 17.279], [-7.47, 0.325, 17.252], [-7.731, -2.74, 17.163], [-7.978, -6.085, 17.234], [-10.103, 2.0, 17.238], [-1.704, 6.413, 17.153], [-1.677, 3.248, 17.191], [-2.037, 0.173, 17.211], [-4.404, 7.954, 17.154], [-4.456, 5.122, 17.171], [-4.794, 1.673, 17.243], [-8.5, -1.077, 18.552], [-8.561, -4.396, 18.504], [-0.248, -0.221, 18.457], [-2.677, 8.148, 18.432], [-2.75, 4.783, 18.448], [-2.862, 1.798, 18.371], [-2.927, -1.565, 18.388], [-5.375, 6.561, 18.62], [-5.4, 3.465, 18.422], [-5.746, 0.24, 18.67], [-5.97, -3.19, 18.442], [-8.272, 5.32, 18.469], [-8.366, 1.894, 18.636], [-6.673, -1.442, 19.705], [-6.883, -4.553, 19.931], [-9.254, 3.673, 19.607], [-9.548, 0.359, 19.744], [-0.846, 4.789, 19.504], [-0.992, 1.609, 19.722], [-3.384, 9.744, 19.837], [-3.383, 6.482, 19.667], [-3.66, 3.207, 19.799], [-3.806, 0.113, 19.596], [-4.114, -2.945, 19.636], [-6.474, 4.918, 19.688], [-6.484, 2.028, 19.742], [-1.62, 6.191, 21.003], [-1.746, 3.387, 20.947], [-2.297, -0.02, 21.088], [-4.401, 8.074, 20.796], [-4.55, 4.936, 20.784], [-4.715, 1.635, 20.967], [-4.822, -1.362, 20.984], [-7.038, 6.683, 20.839], [-7.559, 3.501, 21.012], [-7.542, 0.337, 20.797], [-7.848, -2.865, 20.908], [-7.814, -6.195, 21.116], [-10.11, 2.067, 20.876], [-8.461, -1.186, 22.174], [-8.691, -4.497, 22.212], [-0.332, -0.153, 22.153], [-2.545, 7.959, 22.188], [-2.815, 4.867, 22.234], [-2.825, 1.786, 22.19], [-3.051, -1.736, 22.223], [-5.313, 6.56, 22.168], [-5.515, 3.431, 22.143], [-5.852, 0.274, 22.229], [-5.884, -3.013, 22.133], [-8.036, 5.207, 22.219], [-8.347, 1.879, 22.271]]}}, {"contact_face": "(100)", "contact_strains_percent": [2.4, -1.5], "area_angstrom2": 98.1, "formula": "Cd42N60Nb59Se49", "electron_barrier_eV": 0.1, "hole_barrier_eV": 1.32, "interface_energy_J_per_m2": 0.81, "rough_electron_barrier_at_the_opposite_face_eV": -0.11, "k_mesh": [4, 2, 1], "largest_force_eV_per_angstrom": 0.155, "relaxation_settled": false, "thickest_mixed_layer_angstrom": 0.0, "contact_atoms": 119, "contact_atoms_over_3.6_angstrom_from_the_semiconductors": 80, "structure_from_the_learned_potential": {"lattice_angstrom": [[-8.692, 0.0, 0.0], [2.173, -11.292, 0.0], [-5.26, 5.51, 40.899]], "species": ["N", "N", "N", "N", "N", "N", "N", "N", "N", "Nb", "N", "Nb", "Nb", "Nb", "Nb", "Nb", "Nb", "Nb", "Nb", "Nb", "Nb", "Nb", "Nb", "N", "Nb", "Nb", "Nb", "N", "Nb", "Nb", "N", "N", "Nb", "N", "N", "N", "N", "N", "N", "Se", "Se", "Se", "Se", "Se", "Se", "Cd", "Cd", "Cd", "Cd", "Cd", "Cd", "Se", "Se", "Se", "Se", "Se", "Se", "Cd", "Cd", "Cd", "Cd", "Cd", "Cd", "Se", "Se", "Se", "Se", "Se", "Se", "Cd", "Cd", "Cd", "Cd", "Cd", "Cd", "Se", "Se", "Se", "Se", "Se", "Se", "Cd", "Cd", "Cd", "Cd", "Cd", "Cd", "Se", "Se", "Se", "Se", "Se", "Se", "Cd", "Cd", "Cd", "Cd", "Cd", "Cd", "Se", "Se", "Se", "Se", "Se", "Se", "Cd", "Cd", "Cd", "Cd", "Cd", "Cd", "Se", "Se", "Se", "Se", "Se", "Se", "Cd", "Cd", "Cd", "Cd", "Cd", "Cd", "Se", "Se", "Se", "Se", "Se", "Se", "Se", "Nb", "Nb", "N", "Nb", "N", "N", "N", "Nb", "N", "N", "Nb", "Nb", "N", "Nb", "Nb", "Nb", "N", "Nb", "N", "N", "Nb", "Nb", "Nb", "Nb", "Nb", "N", "Nb", "Nb", "N", "Nb", "Nb", "N", "Nb", "N", "N", "N", "N", "N", "N", "N", "Nb", "Nb", "Nb", "Nb", "Nb", "Nb", "Nb", "Nb", "Nb", "Nb", "N", "N", "N", "N", "N", "N", "N", "N", "N", "N", "Nb", "Nb", "Nb", "Nb", "Nb", "Nb", "Nb", "Nb", "Nb", "Nb", "N", "N", "N", "N", "N", "N", "N", "N", "N", "N"], "cartesian_positions_angstrom": [[-7.358, -3.504, -17.844], [-0.826, -10.398, -17.838], [-5.178, -10.433, -17.824], [-2.962, -7.893, -17.795], [-5.176, -1.228, -17.801], [-0.797, -5.799, -17.761], [-0.854, -1.221, -17.742], [1.392, -7.856, -17.742], [-5.126, -5.82, -17.724], [-3.017, -1.434, -17.662], [-3.01, -3.526, -17.81], [1.352, -10.112, -17.746], [-3.002, -10.146, -17.754], [-7.357, -1.35, -17.643], [-5.132, -8.171, -17.766], [-7.298, -5.644, -17.592], [-2.957, -5.623, -17.582], [-0.781, -8.134, -17.723], [-5.176, -3.525, -17.573], [-0.852, -3.512, -17.567], [-0.838, -10.188, -15.773], [-7.374, -3.476, -15.676], [-5.176, -10.29, -15.747], [-3.078, -1.078, -15.712], [-5.336, -1.358, -15.594], [-2.893, -8.189, -15.654], [-0.691, -5.542, -15.545], [-2.936, -5.966, -15.625], [1.442, -8.206, -15.598], [-0.96, -1.501, -15.548], [1.323, -10.344, -15.599], [-7.514, -1.262, -15.504], [-5.091, -5.413, -15.517], [-3.021, -10.398, -15.594], [-5.086, -8.106, -15.608], [-7.201, -5.724, -15.451], [-0.712, -7.966, -15.55], [-5.204, -3.421, -15.43], [-0.858, -3.507, -15.42], [-2.398, -8.758, -12.887], [-0.216, -5.14, -12.81], [-6.747, -8.764, -12.872], [-4.548, -5.151, -12.832], [-1.754, -1.308, -12.851], [-6.069, -1.333, -12.809], [-2.342, -3.806, -12.004], [-3.956, 0.032, -11.983], [-8.295, -0.008, -11.988], [-6.648, -3.846, -11.902], [-4.584, -7.601, -11.846], [-0.242, -7.594, -11.84], [-2.057, -11.266, -9.342], [-6.412, -11.271, -9.345], [-2.266, -3.736, -9.341], [-6.61, -3.743, -9.28], [-4.369, -7.523, -9.238], [-0.023, -7.521, -9.234], [-6.532, -8.794, -8.395], [-0.11, -4.988, -8.407], [-2.186, -8.791, -8.394], [-4.419, -4.989, -8.406], [-6.42, -1.218, -8.419], [-2.076, -1.238, -8.417], [-6.519, -8.782, -5.757], [0.0, -5.018, -5.757], [-2.173, -8.782, -5.757], [-4.346, -5.018, -5.757], [-6.519, -1.255, -5.757], [-2.173, -1.255, -5.757], [-4.346, -7.528, -4.877], [-6.519, -3.764, -4.877], [0.0, -7.528, -4.877], [-2.173, -3.764, -4.877], [-4.346, 0.0, -4.877], [0.0, 0.0, -4.877], [-4.346, -7.528, -2.212], [-6.519, -3.764, -2.212], [0.0, -7.528, -2.212], [-2.173, -3.764, -2.212], [-4.346, 0.0, -2.212], [0.0, 0.0, -2.212], [-6.519, -8.782, -1.332], [0.0, -5.018, -1.332], [-2.173, -8.782, -1.332], [-4.346, -5.018, -1.332], [-6.519, -1.255, -1.332], [-2.173, -1.255, -1.332], [-6.519, -8.782, 1.332], [0.0, -5.018, 1.332], [-2.173, -8.782, 1.332], [-4.346, -5.018, 1.332], [-6.519, -1.255, 1.332], [-2.173, -1.255, 1.332], [-4.346, -7.528, 2.212], [-6.519, -3.764, 2.212], [0.0, -7.528, 2.212], [-2.173, -3.764, 2.212], [-4.346, 0.0, 2.212], [0.0, 0.0, 2.212], [-4.346, -7.528, 4.877], [-6.519, -3.764, 4.877], [0.0, -7.528, 4.877], [-2.173, -3.764, 4.877], [-4.346, 0.0, 4.877], [0.0, 0.0, 4.877], [-6.519, -8.782, 5.757], [0.0, -5.018, 5.757], [-2.173, -8.782, 5.757], [-4.346, -5.018, 5.757], [-6.519, -1.255, 5.757], [-2.173, -1.255, 5.757], [-6.65, -8.698, 8.37], [-0.016, -5.133, 8.533], [-2.269, -8.818, 8.384], [-4.311, -4.911, 8.426], [-6.611, -1.269, 8.415], [-2.039, -1.191, 8.478], [-4.433, -7.464, 8.935], [-4.362, -0.129, 9.079], [-6.56, -3.763, 9.275], [-2.07, -3.722, 9.391], [-0.171, -7.634, 9.546], [-6.473, -11.074, 9.498], [0.152, -9.536, 11.57], [-5.681, -7.186, 11.648], [-2.296, -6.77, 11.716], [-2.1, -10.511, 11.692], [-5.039, -10.845, 11.786], [-2.923, -3.287, 11.864], [-6.49, -3.849, 11.978], [-3.748, -8.57, 12.793], [-4.39, -5.361, 12.848], [0.45, -6.961, 14.155], [-1.809, -2.839, 14.281], [-1.718, -0.165, 14.175], [0.358, -2.544, 14.309], [-1.881, -9.142, 14.192], [-6.068, -11.268, 14.265], [-3.929, -7.044, 14.271], [-6.075, -9.262, 14.183], [-1.687, -6.995, 14.318], [0.352, -9.235, 14.278], [-1.608, -4.802, 14.366], [0.665, -4.689, 14.373], [-6.016, -2.661, 14.411], [-6.144, -7.202, 14.357], [-5.799, -4.957, 14.416], [-1.737, -11.326, 14.367], [-3.907, -2.296, 14.5], [-6.08, -0.492, 14.466], [-1.739, -9.282, 16.294], [0.438, -7.114, 16.34], [0.417, -2.661, 16.466], [-1.729, -0.077, 16.317], [-6.0, -4.683, 16.451], [-1.736, -2.351, 16.414], [-6.107, -9.342, 16.32], [-1.73, -4.632, 16.508], [-3.922, -9.232, 16.526], [-3.88, -2.659, 16.54], [-6.084, -0.051, 16.406], [-8.25, -0.318, 16.465], [-3.881, -7.088, 16.418], [-1.721, -6.97, 16.54], [0.474, -4.902, 16.495], [0.422, -9.247, 16.579], [-3.91, -0.235, 16.552], [-6.076, -2.436, 16.557], [-3.861, -4.855, 16.571], [-6.064, -7.039, 16.549], [-6.069, -7.167, 18.823], [-6.059, -2.658, 18.718], [0.46, -4.62, 18.673], [-1.706, -7.161, 18.829], [-3.933, -9.268, 18.826], [-8.242, -0.118, 18.804], [-1.709, -2.642, 18.625], [-3.884, -4.61, 18.765], [0.416, -9.282, 18.85], [-3.883, -0.104, 18.81], [-1.76, -9.269, 18.55], [-1.719, -4.917, 18.758], [-3.888, -6.974, 18.653], [-6.106, -9.285, 18.546], [-1.717, -0.295, 18.623], [-3.883, -2.349, 18.773], [-6.06, -4.931, 18.712], [0.452, -6.98, 18.618], [-6.07, -0.297, 18.644], [0.462, -2.356, 18.745], [0.437, -7.162, 20.81], [0.462, -2.645, 20.944], [-1.742, -4.614, 20.908], [-3.925, -7.17, 20.821], [-6.083, -9.29, 20.792], [-1.716, -0.118, 20.816], [-3.888, -2.64, 20.959], [-6.072, -4.616, 20.874], [-1.739, -9.299, 20.776], [-6.059, -0.118, 20.818], [-3.912, -9.291, 21.092], [-3.911, -4.934, 20.948], [-6.089, -6.98, 20.987], [0.434, -9.289, 21.09], [-3.885, -0.301, 21.014], [-6.063, -2.348, 20.911], [0.434, -4.915, 20.877], [-1.746, -7.002, 20.995], [-8.237, -0.292, 20.984], [-1.712, -2.36, 20.839]]}, "structure_relaxed_in_r2scan": {"lattice_angstrom": [[-8.692, 0.0, 0.0], [2.173, -11.292, 0.0], [-5.038, 5.446, 40.875]], "species": ["N", "N", "N", "N", "N", "N", "N", "N", "N", "Nb", "N", "Nb", "Nb", "Nb", "Nb", "Nb", "Nb", "Nb", "Nb", "Nb", "Nb", "Nb", "Nb", "N", "Nb", "Nb", "Nb", "N", "Nb", "Nb", "N", "N", "Nb", "N", "N", "N", "N", "N", "N", "Se", "Se", "Se", "Se", "Se", "Se", "Cd", "Cd", "Cd", "Cd", "Cd", "Cd", "Se", "Se", "Se", "Se", "Se", "Se", "Cd", "Cd", "Cd", "Cd", "Cd", "Cd", "Se", "Se", "Se", "Se", "Se", "Se", "Cd", "Cd", "Cd", "Cd", "Cd", "Cd", "Se", "Se", "Se", "Se", "Se", "Se", "Cd", "Cd", "Cd", "Cd", "Cd", "Cd", "Se", "Se", "Se", "Se", "Se", "Se", "Cd", "Cd", "Cd", "Cd", "Cd", "Cd", "Se", "Se", "Se", "Se", "Se", "Se", "Cd", "Cd", "Cd", "Cd", "Cd", "Cd", "Se", "Se", "Se", "Se", "Se", "Se", "Cd", "Cd", "Cd", "Cd", "Cd", "Cd", "Se", "Se", "Se", "Se", "Se", "Se", "Se", "Nb", "Nb", "N", "Nb", "N", "N", "N", "Nb", "N", "N", "Nb", "Nb", "N", "Nb", "Nb", "Nb", "N", "Nb", "N", "N", "Nb", "Nb", "Nb", "Nb", "Nb", "N", "Nb", "Nb", "N", "Nb", "Nb", "N", "Nb", "N", "N", "N", "N", "N", "N", "N", "Nb", "Nb", "Nb", "Nb", "Nb", "Nb", "Nb", "Nb", "Nb", "Nb", "N", "N", "N", "N", "N", "N", "N", "N", "N", "N", "Nb", "Nb", "Nb", "Nb", "Nb", "Nb", "Nb", "Nb", "Nb", "Nb", "N", "N", "N", "N", "N", "N", "N", "N", "N", "N"], "cartesian_positions_angstrom": [[-7.392, -3.448, -17.843], [-0.966, -10.366, -17.787], [-5.312, -10.415, -17.776], [-3.097, -7.828, -17.804], [-5.296, -1.236, -17.762], [-0.914, -5.744, -17.724], [-0.991, -1.222, -17.626], [1.266, -7.833, -17.795], [-5.274, -5.821, -17.774], [-3.185, -1.4, -17.624], [-3.083, -3.468, -17.832], [1.19, -10.08, -17.623], [-3.128, -10.11, -17.685], [-7.464, -1.289, -17.558], [-5.247, -8.176, -17.777], [-7.376, -5.624, -17.653], [-3.161, -5.556, -17.622], [-0.911, -8.079, -17.785], [-5.227, -3.551, -17.549], [-0.882, -3.505, -17.499], [-0.985, -10.164, -15.697], [-7.635, -3.447, -15.637], [-5.434, -10.171, -15.652], [-3.217, -1.037, -15.724], [-5.567, -1.278, -15.549], [-3.049, -8.203, -15.658], [-1.014, -5.459, -15.531], [-3.05, -5.881, -15.521], [1.251, -8.153, -15.645], [-1.03, -1.453, -15.45], [1.14, -10.354, -15.469], [-7.685, -1.206, -15.336], [-5.075, -5.412, -15.562], [-3.206, -10.395, -15.526], [-5.234, -7.994, -15.627], [-7.414, -5.709, -15.625], [-0.891, -7.93, -15.596], [-5.38, -3.363, -15.46], [-1.136, -3.45, -15.32], [-2.341, -8.781, -12.879], [-0.221, -5.111, -12.846], [-6.664, -8.816, -12.877], [-4.608, -5.134, -12.856], [-1.861, -1.294, -12.811], [-6.136, -1.306, -12.763], [-2.402, -3.816, -12.069], [-4.035, 0.039, -11.925], [-8.375, -0.035, -11.96], [-6.674, -3.809, -11.931], [-4.542, -7.582, -11.882], [-0.172, -7.595, -11.907], [-2.08, -11.28, -9.279], [-6.442, -11.289, -9.304], [-2.268, -3.763, -9.363], [-6.616, -3.76, -9.282], [-4.365, -7.527, -9.248], [-0.015, -7.526, -9.268], [-6.535, -8.793, -8.408], [-0.115, -5.001, -8.42], [-2.182, -8.78, -8.406], [-4.42, -4.996, -8.418], [-6.447, -1.242, -8.422], [-2.094, -1.28, -8.423], [-6.519, -8.782, -5.757], [0.0, -5.018, -5.757], [-2.173, -8.782, -5.757], [-4.346, -5.018, -5.757], [-6.519, -1.255, -5.757], [-2.173, -1.255, -5.757], [-4.346, -7.528, -4.877], [-6.519, -3.764, -4.877], [0.0, -7.528, -4.877], [-2.173, -3.764, -4.877], [-4.346, 0.0, -4.877], [0.0, 0.0, -4.877], [-4.346, -7.528, -2.212], [-6.519, -3.764, -2.212], [0.0, -7.528, -2.212], [-2.173, -3.764, -2.212], [-4.346, 0.0, -2.212], [0.0, 0.0, -2.212], [-6.519, -8.782, -1.332], [0.0, -5.018, -1.332], [-2.173, -8.782, -1.332], [-4.346, -5.018, -1.332], [-6.519, -1.255, -1.332], [-2.173, -1.255, -1.332], [-6.519, -8.782, 1.332], [0.0, -5.018, 1.332], [-2.173, -8.782, 1.332], [-4.346, -5.018, 1.332], [-6.519, -1.255, 1.332], [-2.173, -1.255, 1.332], [-4.346, -7.528, 2.212], [-6.519, -3.764, 2.212], [0.0, -7.528, 2.212], [-2.173, -3.764, 2.212], [-4.346, 0.0, 2.212], [0.0, 0.0, 2.212], [-4.346, -7.528, 4.877], [-6.519, -3.764, 4.877], [0.0, -7.528, 4.877], [-2.173, -3.764, 4.877], [-4.346, 0.0, 4.877], [0.0, 0.0, 4.877], [-6.519, -8.782, 5.757], [0.0, -5.018, 5.757], [-2.173, -8.782, 5.757], [-4.346, -5.018, 5.757], [-6.519, -1.255, 5.757], [-2.173, -1.255, 5.757], [-6.638, -8.664, 8.36], [-0.02, -5.151, 8.504], [-2.246, -8.812, 8.378], [-4.306, -4.916, 8.406], [-6.636, -1.254, 8.412], [-2.041, -1.2, 8.456], [-4.403, -7.47, 9.005], [-4.37, -0.129, 9.064], [-6.562, -3.771, 9.254], [-2.067, -3.739, 9.382], [-0.154, -7.636, 9.601], [-6.509, -11.04, 9.504], [0.247, -9.554, 11.56], [-5.547, -7.182, 11.656], [-2.257, -6.774, 11.745], [-2.03, -10.535, 11.662], [-5.036, -10.727, 11.794], [-2.837, -3.253, 11.853], [-6.497, -3.828, 11.923], [-3.638, -8.708, 12.874], [-4.337, -5.195, 12.803], [0.58, -6.873, 14.043], [-1.773, -2.778, 14.374], [-1.676, -0.131, 14.333], [0.514, -2.488, 14.394], [-1.861, -9.069, 14.132], [-5.82, -11.304, 14.361], [-3.838, -7.077, 14.307], [-5.95, -9.23, 14.254], [-1.505, -6.908, 14.273], [0.414, -9.137, 14.26], [-1.528, -4.78, 14.349], [0.818, -4.658, 14.316], [-5.936, -2.704, 14.394], [-6.07, -7.183, 14.313], [-5.517, -4.881, 14.356], [-1.752, -11.242, 14.362], [-3.798, -2.275, 14.481], [-5.957, -0.376, 14.411], [-1.586, -9.328, 16.252], [0.518, -7.092, 16.317], [0.515, -2.647, 16.529], [-1.651, -0.046, 16.345], [-5.968, -4.71, 16.356], [-1.61, -2.324, 16.536], [-5.868, -9.435, 16.351], [-1.691, -4.64, 16.445], [-3.759, -9.159, 16.58], [-3.743, -2.657, 16.502], [-6.048, -0.042, 16.46], [-8.206, -0.369, 16.557], [-3.782, -7.046, 16.393], [-1.639, -6.971, 16.463], [0.505, -4.876, 16.521], [0.621, -9.239, 16.55], [-3.789, -0.27, 16.568], [-5.98, -2.415, 16.578], [-3.801, -4.822, 16.637], [-5.946, -7.059, 16.465], [-5.978, -7.094, 18.841], [-5.996, -2.698, 18.766], [0.569, -4.608, 18.722], [-1.593, -7.143, 18.793], [-3.794, -9.195, 18.822], [-8.132, -0.034, 18.755], [-1.649, -2.675, 18.694], [-3.77, -4.649, 18.869], [0.546, -9.145, 18.82], [-3.819, -0.063, 18.838], [-1.62, -9.245, 18.532], [-1.602, -4.915, 18.679], [-3.786, -6.944, 18.651], [-5.974, -9.184, 18.531], [-1.622, -0.22, 18.723], [-3.824, -2.361, 18.726], [-5.955, -4.888, 18.65], [0.563, -6.914, 18.581], [-5.981, -0.261, 18.693], [0.525, -2.306, 18.76], [0.542, -7.182, 20.783], [0.558, -2.702, 20.883], [-1.647, -4.677, 20.877], [-3.848, -7.153, 20.8], [-5.97, -9.326, 20.776], [-1.671, -0.108, 20.874], [-3.799, -2.738, 20.886], [-5.984, -4.651, 20.882], [-1.631, -9.387, 20.796], [-5.914, -0.086, 20.856], [-3.798, -9.25, 21.118], [-3.816, -4.959, 21.066], [-5.999, -7.006, 21.003], [0.548, -9.288, 21.071], [-3.793, -0.366, 20.982], [-5.967, -2.343, 20.888], [0.537, -4.931, 20.928], [-1.652, -7.058, 20.958], [-8.134, -0.287, 20.931], [-1.624, -2.382, 20.87]]}}], "notes_on_the_results": {"notes": ["in cells 1, 2 and 3 the two interfaces together are rich in the semiconductor's anions, as the search could choose among a face's endings and add atoms; a real contact with fewer to draw on could have another barrier", "the relaxation of cell 3 stopped before it had settled, so those values aren't a fully relaxed interface's", "at this strain the contact's ideal crystal is unstable, and distorts in the cell as it does in the bulk; the interface energy is rough, since a thin film needn't distort just as that bulk does, and each 0.03 eV an atom between them is worth about 0.3 J/m², or 39% of the interface energy", "at electron barriers under 0.16 eV the Fermi level is inside r²SCAN's own conduction band, whose electrons may hold the barrier up", "the search could add or remove atoms at the chemical potentials given, as if from a reservoir, and the interface energy includes what that gained; had the two crystals been their only source, with pure elements left over, the same cells would give 1.32 J/m², or less if those elements reacted in turn", "the calculated gap is 0.2 to 0.4 eV narrower than the measured one"]}, "run_times": ["structure search with the learned potential PET-MAD, 4 runs (135 to 237 atoms): 904 to 1,428 s each on 16 vCPUs (AMD EPYC).", "r²SCAN relaxation in our DFT code, 3 runs (210 to 237 atoms): 930 to 1,461 s each on 60 vCPUs (AMD EPYC, Intel Xeon).", "r²SCAN single point in our DFT code (237 atoms): 2,352 s on 60 vCPUs (Intel Xeon).", "r²SCAN single point in our DFT code, 2 runs (210 to 237 atoms): 224 to 488 s each on 60 vCPUs (AMD EPYC, Intel Xeon).", "r²SCAN single points of the bulk references in our DFT code (2 atoms): 8 s on 16 vCPUs (Intel Xeon).", "relaxation of the strained bulk contact with the learned potential PET-MAD, 3 runs (2 atoms): 16 to 18 s each on 4 vCPUs (AMD EPYC).", "relaxations of a shaken bulk supercell with the learned potential PET-MAD, 3 runs (80 to 104 atoms): 96 to 179 s each on 16 vCPUs (AMD EPYC).", "r²SCAN relaxation of a bulk supercell of the contact in our DFT code, 3 runs (80 to 104 atoms): 107 to 519 s each on 16 vCPUs (AMD EPYC, Intel Xeon).", "r²SCAN single point of a bulk supercell of the contact in our DFT code, 6 runs (80 to 104 atoms): 14 to 262 s each on 16 vCPUs (AMD EPYC, Intel Xeon)."]}